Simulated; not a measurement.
{"material": "amorphous Ti₇₁Zr₂₉ oxide", "nominal_atomic_percent": {"O": 66.67, "Ti": 23.67, "Zr": 9.67}, "how_its_cells_were_made": "The learned potential PET-MAD-S 1.6 cooled 6 melts of about 102 atoms (starting temperature 3300 to 3800 K) at 72 to 84 K/ps, with its pressure corrected to DFT's, to 45% of their starting temperature, and then to 300 K in a few ps. VASP, in r²SCAN+rVV10 without spin, then relaxed each glass's atoms and volume at 0 K. Springs kept the hot anions from pairing. So fast a quench leaves more disorder than a real glass has, and the composition may really crystallise or unmix.", "cell": "Number 1 of 6. One cell's values scatter about the glass's.", "atoms_in_the_cell": {"O": 68, "Ti": 24, "Zr": 10}, "structure": {"method": "A learned potential's quench, last relaxed in r²SCAN+rVV10 by our DFT code.", "cubic_cell_side_angstrom": 10.641, "positions_angstrom": {"O": [[3.19, 10.39, 5.8], [5.9, 8.58, 10.51], [9.6, 2.36, 4.73], [10.54, 8.52, 1.81], [6.26, 8.75, 5.17], [1.27, 8.77, 3.81], [9.07, 7.93, 5.2], [4.19, 1.19, 3.46], [8.01, 2.22, 1.91], [2.65, 7.71, 1.2], [9.69, 4.86, 5.84], [4.42, 5.24, 0.26], [2.19, 7.58, 6.62], [5.48, 8.76, 2.73], [9.31, 2.21, 9.76], [7.92, 1.94, 7.54], [7.09, 3.78, 10.19], [4.07, 5.21, 8.32], [4.87, 6.16, 2.89], [1.36, 3.56, 4.3], [6.55, 2.77, 4.43], [9.33, 4.17, 0.9], [10.36, 5.79, 3.03], [5.99, 0.47, 8.69], [0.54, 2.75, 1.84], [0.45, 6.01, 0.39], [0.41, 9.78, 6.24], [2.23, 5.16, 1.78], [6.96, 6.05, 1.01], [0.84, 9.0, 10.05], [4.3, 6.05, 5.59], [7.29, 7.21, 3.4], [1.37, 1.27, 10.06], [2.24, 9.82, 8.13], [6.61, 4.02, 7.68], [4.63, 2.89, 9.39], [2.01, 6.23, 4.3], [7.94, 8.97, 1.7], [3.04, 7.75, 9.47], [5.78, 3.61, 1.97], [9.28, 4.85, 8.64], [2.11, 10.38, 1.61], [9.55, 10.31, 3.73], [1.12, 0.8, 3.95], [10.28, 7.68, 7.92], [3.67, 3.83, 3.71], [10.07, 0.35, 1.21], [0.31, 1.85, 6.75], [6.22, 6.32, 8.47], [2.88, 1.73, 7.99], [2.26, 3.81, 9.6], [6.74, 0.27, 3.7], [8.63, 10.53, 6.16], [4.5, 3.61, 6.43], [3.89, 10.59, 10.05], [7.69, 8.92, 7.82], [7.78, 10.46, 10.14], [5.43, 0.65, 6.2], [1.87, 4.27, 6.64], [1.26, 6.14, 8.75], [3.24, 2.66, 1.28], [3.81, 8.35, 4.51], [7.99, 4.65, 3.23], [6.75, 6.02, 5.62], [4.9, 8.73, 7.75], [5.75, 0.95, 1.21], [9.72, 10.31, 8.63], [8.88, 7.47, 10.1]], "Ti": [[2.23, 8.89, 5.4], [10.11, 0.7, 5.19], [9.6, 2.13, 0.94], [0.14, 3.45, 5.67], [3.09, 3.63, 7.83], [1.62, 7.94, 8.27], [2.8, 4.89, 5.04], [6.4, 1.87, 2.78], [5.43, 7.21, 4.41], [8.23, 3.4, 8.82], [2.95, 2.14, 10.23], [0.52, 10.16, 2.61], [7.51, 4.42, 1.54], [5.85, 10.54, 10.5], [5.5, 5.41, 6.88], [7.92, 0.17, 8.24], [5.44, 4.47, 9.57], [9.46, 8.86, 6.74], [6.25, 8.09, 8.68], [6.54, 7.78, 1.61], [0.26, 4.61, 1.74], [10.06, 6.31, 9.35], [4.25, 4.68, 2.15], [2.5, 9.28, 0.15]], "Zr": [[4.14, 10.61, 7.75], [0.86, 0.63, 8.25], [9.44, 9.27, 0.12], [1.28, 7.14, 2.59], [4.84, 10.18, 4.43], [7.84, 9.2, 3.85], [8.59, 5.92, 4.57], [2.45, 2.15, 3.09], [6.25, 2.44, 6.26], [2.52, 5.93, 10.36]]}}, "density": {"method": "The volume that VASP's r²SCAN+rVV10 gave after the learned potential's quench.", "known_error": "It was 4% from the measured density (root mean square) in 45 oxide glasses and dense films.", "g_per_cm3": 4.34}, "thermal_conductivity": {"method": "Calculated by the harmonic theory of Allen and Feldman, in r²SCAN+rVV10 without spin, by our plane-wave PAW DFT code. That relaxed the cell's atoms again at its volume, to 0.003 eV/Å, and found its force constants by perturbation theory, at 500 eV and Γ. They were interpolated to 4×4×4 wavevectors, with the long-ranged forces of the Born charges. A mode's diffusivity sums its couplings to the others by the heat flux, and we gave that sum's delta function a Gaussian's standard deviation of 1.2 meV, which is four spacings of the lower half of the modes. The modes have Bose–Einstein statistics, and the structure is frozen at every temperature. Anharmonicity, the long free paths of sound waves, any electrons' heat and a film's interfaces are left out.", "known_error": "It usually reads low, and it failed its check on films. For about 55 bulk oxide glasses at room temperature, it gave a median 0.8 of the measured value, and 0.65 to 1.1 for eight in ten. About a quarter of those were measured as diffusivities, which we multiplied by our own heat capacities. For 19 oxide and nitride films the median was 0.8 too, but that range was 0.5 to 1.6, and it predicted the changes between one laboratory's films no better than assuming none. In–Zn and In–Ga–Zn oxides read 0.45 to 0.75, and no oxide of Hf or Zr could be checked. Other temperatures are nearly unchecked, and the cold values can be much lower still, as Si₃N₄'s was at 100 K.", "at_300_k_w_per_m_k": 1.03, "along_x_y_and_z_at_300_k_w_per_m_k": [0.967, 1.09, 1.04], "by_temperature_w_per_m_k": {"100 K": 0.474, "150 K": 0.685, "200 K": 0.84, "250 K": 0.952, "300 K": 1.03, "400 K": 1.13, "500 K": 1.19, "600 K": 1.23}}, "dielectric_response": {"method": "Perturbation theory in r²SCAN+rVV10 by our DFT code, on a shifted 2×2×2 mesh, with the ions' part from the harmonic modes at Γ. One soft mode can dominate that part in a cell.", "known_error": "These weren't themselves checked against measurements. In 356 oxide cells both constants were a median 2% above those of a method in VASP, whose static constant erred by about 25% against measured oxides. That one was 1.6 to 1.8 times too high for five of nine films with much La or Zr, and only 0.4 to 0.6 of the four highest measured constants, those of Nb₂O₅, SrTa₂O₆, LaLuO₃ and a bismuth borate.", "electronic_dielectric_constant": 5.16, "static_dielectric_constant": 28.2, "mean_born_charges_e": {"O": -2.6, "Ti": 5.1, "Zr": 5.41}}, "run_times": ["r²SCAN+rVV10 relaxation, perturbation theory with a field and Allen–Feldman sums in our DFT code (102 atoms): 594 s on 16 vCPUs (AMD EPYC)."]}